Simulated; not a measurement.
{"formula": "BaAl2SiS6", "space_group": "P1", "property": "relaxed structure and formation energy", "method": {"name": "r²SCAN", "program": "dft", "known_error": "On compounds other than oxides and halides in our tests, it missed measured formation enthalpies by 0.06 eV per atom and volumes by 1.6% on average. Its competing phases and elements may have used any of our builds. Put on one zero, their energies agreed within 0.13 meV per atom in nine of ten, but about one magnetic run in fifty ended in another state."}, "notes": ["A learned potential took the relaxation's first steps, and DFT finished it. No distortion of lower symmetry was looked for, except any that an order of spins or orbitals brings, so the crystal may be unstable against one.", "The hull is built from a list of measured and predicted phases of these elements, in the same method. Most of those were relaxed by a learned potential and then loosely by DFT, which in a few left the potential's cell as it was.", "A label such as Al1 counts that element's sites, in the structure's order.", "The formation energy is relative to bcc Ba, fcc Al, diamond Si and orthorhombic S₈.", "Our list of phases has no other structure of this formula, so none was compared.", "The gap in r²SCAN is typically 20 to 30% too narrow, by our tests."], "structure": {"cell": {"a": 6.157, "b": 6.241, "c": 6.398, "alpha": 99.28, "beta": 103.82, "gamma": 98.17}, "sites": [["Ba", "1a", 0, 0, 0], ["Al", "1a", 0.5247, 0.3865, 0.8238], ["Al", "1a", 0.7869, 0.5255, 0.4163], ["Si", "1a", 0.3699, 0.8133, 0.556], ["S", "1a", 0.1092, 0.5936, 0.2998], ["S", "1a", 0.2458, 0.1172, 0.5817], ["S", "1a", 0.4219, 0.7231, 0.8681], ["S", "1a", 0.5653, 0.2629, 0.1372], ["S", "1a", 0.6788, 0.858, 0.4637], ["S", "1a", 0.8582, 0.4332, 0.7454]], "relaxed_in": "r²SCAN", "before_relaxation": {"source": "a guess, made by putting other elements into another crystal's structure, and relaxing or resizing it with learned potentials", "space_group": "P1", "cell": {"a": 6.164, "b": 6.236, "c": 6.404, "alpha": 99.19, "beta": 103.91, "gamma": 98.14}, "sites": [["Ba", "1a", 0, 0, 0], ["Al", "1a", 0.525, 0.3915, 0.8298], ["Al", "1a", 0.7879, 0.5303, 0.4214], ["Si", "1a", 0.3711, 0.8196, 0.5605], ["S", "1a", 0.11, 0.5987, 0.3059], ["S", "1a", 0.2469, 0.1235, 0.5864], ["S", "1a", 0.424, 0.7293, 0.8733], ["S", "1a", 0.5648, 0.2679, 0.1431], ["S", "1a", 0.6801, 0.8637, 0.4688], ["S", "1a", 0.8591, 0.4397, 0.7519]]}}, "values": {"formation_energy_eV_per_atom": -1.443, "energy_above_hull_meV_per_atom": 0, "cohesive_energy_eV_per_atom": 4.6, "band_gap_eV": 3.26, "gap_is_direct": false, "least_direct_gap_eV": 3.38, "density_g_per_cm3": 2.95, "volume_Å3_per_atom": 23.14, "magnetic_order": "none", "dimensions_of_bonding": 3, "is_polar": true, "nearest_neighbours_Å": {"Si–S": 2.12, "Al–S": 2.22, "Ba–S": 3.43}, "neighbours": {"Ba": "12 S at 3.43 to 4.08 Å [BaS₁₂ cuboctahedron; 1 more S at 4.80 Å]", "Al1 and Al2": "4 S at 2.22 to 2.29 Å [AlS₄ tetrahedron, angles 101 to 117°]", "Si": "4 S (2 at 2.12, 1 at 2.13 and 1 at 2.14 Å) [SiS₄ tetrahedron, angles 103 to 115°]", "S1, S2 and S3": "1 Si at 2.12 to 2.14 Å, 1 Al at 2.27 to 2.29 Å (Si–S–Al 106 to 109°) and 2 Ba at 3.46 to 3.77 Å", "S4 and S6": "2 Al at 2.22 to 2.23 Å (105 to 110° apart) and 2 Ba at 3.47 to 3.54 Å", "S5": "1 Si at 2.12 Å, 1 Al at 2.26 Å (Si–S–Al 108°) and 2 Ba at 3.43 and 4.08 Å"}, "shortest_distances_of_other_pairs_Å": {"Al–Si": 3.52, "Al–Al": 3.54}, "lowest_mixture_of_other_formulas": [{"formula": "BaAl2S4", "space_group": "Cccm", "share_of_atoms": 0.7, "formation_energy_eV_per_atom": -1.736, "structure_is_by_analogy": true}, {"formula": "SiS2", "space_group": "Ibam", "share_of_atoms": 0.3, "formation_energy_eV_per_atom": -0.759, "structure_is_from": "the Materials Project"}], "energy_above_that_mixture_meV_per_atom": 0}, "notes_on_the_results": {"notes": ["Through its 12 S, Ba shares edges with 6 Ba, 6 Al and 3 Si, and corners with 4 Al and 2 Si. Through its 4 S, each Al shares edges with 3 Ba, and corners with 2 Ba, 2 Al (Al–S–Al 105 to 110°) and 2 Si. Through its 4 S, Si shares edges with 3 Ba, and corners with 2 Ba and 4 Al.", "The relaxed crystal is itself among the listed phases, one built by analogy with a form of BaGa₂SiS₆.", "No moments survive from a start with parallel spins.", "The band gap is indirect, from a point near k = (0.29, 0.29, 0.21) to the zone-boundary point k = (0, 0.5, −0.5). The least direct gap lies at the zone-boundary point k = (0, 0.5, −0.5). Here k is in the reciprocal axes of the conventional cell."]}, "run_times": {"relaxation_and_ground_state": ["The learned potential PET-MAD, first guess at the structure, which DFT may not use (10 atoms): 12 s on 4 vCPUs (AMD EPYC).", "r²SCAN single point (10 atoms, 48 k-points, spin-polarised): 20 s on 4 vCPUs (AMD EPYC).", "r²SCAN single point (10 atoms, 180 k-points): 9 s on 16 vCPUs (AMD EPYC).", "r²SCAN relaxation (10 atoms, 48 k-points, 5 steps): 7 s on 16 vCPUs (AMD EPYC).", "r²SCAN single point with band energies (10 atoms, 48 k-points, bands at 181 k-points): 11 s on 16 vCPUs (AMD EPYC).", "r²SCAN single point with band energies (10 atoms, 48 k-points, bands at 38 k-points): 13 s on 4 vCPUs (AMD EPYC).", "Together these used 10 vCPU-minutes."]}}